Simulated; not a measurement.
{"formula": "KAg2IrCl6", "space_group": "R-3", "property": "spin–orbit splittings at the band edges", "method": {"name": "r²SCAN with spin–orbit coupling", "program": "dft", "known_error": "In our tests on 11 semiconductors with no atom heavier than tellurium, r²SCAN's split-off energies were typically 5% under the measured ones (in Carrier and Wei, arXiv:cond-mat/0403409), while its gaps are usually too narrow, and its spin splittings have had only one test against measurement (Sakano et al., arXiv:1205.3005)."}, "notes": ["The bands, and so the gap, were made self-consistent with spin–orbit coupling, with no atom moved.", "The crystal has an inversion, which with time reversal keeps every level twofold, so no band's spins are split.", "Coordinates of k are in the reciprocal axes of the conventional cell.", "The remaining notes are on the crystal's structure and ground state.", "r²SCAN+rVV10 puts Cu's and Ag's filled d levels too high, so such a compound's gap is typically 1 to 2 eV too narrow, and can close."], "structure": {"cell": {"a": 6.665, "c": 20.228}, "sites": [["K", "3a", 0, 0, 0], ["Ag", "6c", 0, 0, 0.1815], ["Ir", "3b", 0, 0, 0.5], ["Cl", "18f", 0.0095, 0.2924, 0.5672]], "relaxed_in": "r²SCAN+rVV10", "starting_structure": "a calculated one from the Alexandria database"}, "values": {"r²SCAN_gap_without_the_coupling_eV": 2.47, "r²SCAN_gap_with_the_coupling_eV": 2.4, "valence_top_at": "zone-boundary point k = (0, 0.5, 1)", "conduction_bottom_at": "zone-boundary point k = (0, 0.5, 1)", "valence_spin_splitting_meV": 0, "valence_spin_splitting_coefficient_α_eV_Å": 0, "conduction_spin_splitting_meV": 0, "conduction_spin_splitting_coefficient_α_eV_Å": 0}, "ground_state": {"method": "r²SCAN+rVV10", "program": "dft", "energy_above_hull_meV_per_atom": 35, "magnetic_order": "none"}, "notes_on_the_results": {"notes": ["Without the coupling, neither edge is a threefold level that lies clear of the other bands, so no split-off energy is given."]}, "run_times": {"this_property": ["r²SCAN single point, 2 runs (10 atoms): 6 s (50 k-points) and 11 s (196 k-points) on 4 vCPUs (AMD EPYC).", "r²SCAN single point with band energies, 2 runs (10 atoms, 50 k-points): 7 s (bands at 9 k-points) and 12 s (bands at 38 k-points) on 4 vCPUs (AMD EPYC).", "r²SCAN+SOC single point with band energies (10 atoms, 50 k-points, with a search for the band edges over many further k-points): 9 s on 16 vCPUs (AMD EPYC).", "Together these used 4.8 vCPU-minutes."]}}